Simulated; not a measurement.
{"material": "amorphous Si₅₄Al₂₄Y₂₂ oxynitride with 5% N", "nominal_atomic_percent": {"Al": 8.8, "N": 3.17, "O": 60.16, "Si": 19.8, "Y": 8.07}, "how_its_cells_were_made": "The learned potential PET-MAD-S 1.6 cooled 6 melts of about 101 atoms (starting temperature 3900 to 4300 K) at 87 to 94 K/ps, with its pressure corrected to DFT's, to 45% of their starting temperature, and then to 300 K in a few ps. VASP, in r²SCAN+rVV10 without spin, then relaxed each glass's atoms and volume at 0 K. Springs kept the hot anions from pairing. So fast a quench leaves more disorder than a real glass has, and the composition may really crystallise or unmix.", "cell": "Number 2 of 6. One cell's values scatter about the glass's.", "atoms_in_the_cell": {"Al": 9, "N": 3, "O": 61, "Si": 20, "Y": 8}, "structure": {"method": "A learned potential's quench, last relaxed in r²SCAN+rVV10 by our DFT code.", "cubic_cell_side_angstrom": 11.156, "positions_angstrom": {"Al": [[3.8, 7.33, 4.92], [9.87, 3.09, 1.78], [0.21, 9.66, 7.87], [9.49, 9.28, 4.88], [5.71, 0.79, 9.05], [0.17, 5.61, 10.64], [9.79, 8.18, 2.12], [10.62, 1.03, 5.74], [6.64, 3.79, 2.65]], "N": [[3.83, 9.19, 10.41], [6.21, 8.07, 9.38], [7.56, 2.63, 3.92]], "O": [[10.98, 1.48, 9.92], [10.35, 8.79, 6.64], [9.77, 11.05, 4.76], [0.82, 1.28, 4.6], [5.37, 10.38, 5.44], [8.33, 9.01, 1.81], [2.19, 8.5, 1.61], [6.97, 10.78, 9.37], [5.51, 7.75, 5.45], [1.28, 6.31, 2.9], [4.03, 3.83, 10.76], [10.67, 9.42, 9.46], [3.97, 10.45, 1.69], [4.81, 3.95, 2.41], [10.21, 3.55, 3.49], [8.44, 4.18, 8.61], [1.99, 10.64, 3.36], [3.08, 9.73, 6.66], [4.63, 0.45, 7.73], [4.32, 6.47, 10.36], [3.31, 0.81, 5.41], [10.18, 6.78, 9.83], [6.42, 2.2, 1.69], [8.25, 4.11, 1.77], [1.43, 8.42, 8.23], [6.48, 4.42, 6.88], [6.36, 5.55, 3.24], [8.46, 6.86, 7.25], [10.71, 0.2, 7.34], [10.69, 8.39, 0.62], [7.97, 6.29, 0.3], [2.46, 7.3, 6.01], [0.16, 2.19, 1.34], [6.23, 9.72, 0.54], [2.91, 1.88, 2.95], [10.89, 5.96, 6.56], [7.75, 9.2, 5.13], [6.16, 4.85, 9.44], [1.54, 6.44, 0.23], [9.53, 7.37, 4.89], [9.74, 2.56, 5.9], [3.76, 6.33, 1.91], [3.93, 7.67, 8.12], [4.84, 0.62, 10.7], [3.55, 8.61, 3.78], [9.53, 6.46, 2.42], [3.71, 4.71, 8.41], [10.27, 4.72, 0.67], [2.24, 1.9, 10.91], [7.05, 11.11, 2.78], [0.57, 4.52, 9.37], [0.86, 2.36, 7.71], [10.5, 9.16, 3.34], [6.03, 8.88, 3.19], [6.4, 2.34, 8.73], [4.09, 5.7, 4.43], [8.79, 4.81, 5.13], [9.06, 1.44, 2.03], [0.81, 10.97, 0.67], [8.43, 8.7, 10.29], [1.45, 10.93, 8.79]], "Si": [[6.94, 9.65, 2.12], [9.84, 7.2, 6.49], [4.68, 5.46, 2.97], [4.14, 10.92, 6.37], [7.54, 1.48, 2.64], [0.78, 1.35, 0.13], [0.45, 1.0, 8.49], [2.2, 6.8, 1.69], [9.96, 8.31, 10.35], [2.97, 9.52, 2.65], [8.96, 3.29, 4.61], [8.9, 5.5, 1.25], [6.18, 9.12, 4.84], [6.86, 3.8, 8.31], [6.98, 9.35, 10.04], [4.54, 4.99, 9.75], [2.37, 0.98, 4.12], [2.71, 8.25, 7.26], [4.62, 10.29, 0.19], [4.57, 7.89, 9.58]], "Y": [[2.37, 3.31, 9.16], [1.57, 9.3, 10.57], [10.83, 5.7, 4.15], [10.37, 4.1, 7.66], [7.77, 6.44, 9.35], [4.11, 2.25, 1.16], [10.9, 0.12, 2.78], [6.96, 5.95, 5.52]]}}, "density": {"method": "The volume that VASP's r²SCAN+rVV10 gave after the learned potential's quench.", "known_error": "It was 4% from the measured density (root mean square) in 45 oxide glasses and dense films.", "g_per_cm3": 3.03}, "thermal_conductivity": {"method": "Calculated by the harmonic theory of Allen and Feldman, in r²SCAN+rVV10 without spin, by our plane-wave PAW DFT code. That relaxed the cell's atoms again at its volume, to 0.003 eV/Å, and found its force constants by perturbation theory, at 500 eV and Γ. They were interpolated to 4×4×4 wavevectors, with the long-ranged forces of the Born charges. A mode's diffusivity sums its couplings to the others by the heat flux, and we gave that sum's delta function a Gaussian's standard deviation of 1.4 meV, which is four spacings of the lower half of the modes. The modes have Bose–Einstein statistics, and the structure is frozen at every temperature. Anharmonicity, the long free paths of sound waves, any electrons' heat and a film's interfaces are left out.", "known_error": "It usually reads low, and it failed its check on films. For about 55 bulk oxide glasses at room temperature, it gave a median 0.8 of the measured value, and 0.65 to 1.1 for eight in ten. About a quarter of those were measured as diffusivities, which we multiplied by our own heat capacities. For 19 oxide and nitride films the median was 0.8 too, but that range was 0.5 to 1.6, and it predicted the changes between one laboratory's films no better than assuming none. In–Zn and In–Ga–Zn oxides read 0.45 to 0.75, and no oxide of Hf or Zr could be checked. Other temperatures are nearly unchecked, and the cold values can be much lower still, as Si₃N₄'s was at 100 K.", "at_300_k_w_per_m_k": 0.8, "along_x_y_and_z_at_300_k_w_per_m_k": [0.807, 0.829, 0.765], "by_temperature_w_per_m_k": {"100 K": 0.397, "150 K": 0.555, "200 K": 0.664, "250 K": 0.743, "300 K": 0.8, "400 K": 0.877, "500 K": 0.924, "600 K": 0.953}}, "dielectric_response": {"method": "Perturbation theory in r²SCAN+rVV10 by our DFT code, on a shifted 2×2×2 mesh, with the ions' part from the harmonic modes at Γ. One soft mode can dominate that part in a cell.", "known_error": "These weren't themselves checked against measurements. In 356 oxide cells both constants were a median 2% above those of a method in VASP, whose static constant erred by about 25% against measured oxides. That one was 1.6 to 1.8 times too high for five of nine films with much La or Zr, and only 0.4 to 0.6 of the four highest measured constants, those of Nb₂O₅, SrTa₂O₆, LaLuO₃ and a bismuth borate.", "electronic_dielectric_constant": 2.65, "static_dielectric_constant": 7.27, "mean_born_charges_e": {"Al": 2.75, "N": -2.11, "O": -1.79, "Si": 3.13, "Y": 3.55}}, "run_times": ["r²SCAN+rVV10 relaxation, perturbation theory with a field and Allen–Feldman sums in our DFT code (101 atoms): 446 s on 16 vCPUs (AMD EPYC)."]}